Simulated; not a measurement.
{"formula": "ScTaRh2Bi2", "space_group": "Pmn2_1", "property": "electric field gradients and quadrupole couplings", "method": {"name": "r²SCAN", "program": "dft", "known_error": "In our tests on 74 crystals, 83 quadrupole couplings of various elements lay typically 10% from the measured ones, and within 25% four times in five, though small ones can be far off."}, "notes": ["The gradients are for atoms at rest. Vzz is the tensor's principal value of largest size. A coupling is the size of eQVzz/h, for the isotope's tabulated quadrupole moment Q (Stone, IAEA, INDC(NDS)-0833, 2021, and for Bi arXiv:2503.19488). A site's number counts its element's sites in the structure's order. The gradients are calculated with harder PAW data than usual, which can change the gradients at elements other than Bi by about a tenth.", "Spin–orbit coupling is left out, which can move the gradients at and beside Ta and Bi. In our tests it moved some heavy elements' by next to nothing, and Bi's in Bi₂Se₃ by over half.", "The remaining notes are on the crystal's structure and ground state.", "With spin–orbit coupling a gap in r²SCAN is usually too narrow, so it needn't be nearer the real one than the gap without."], "caution": "Some of these results are doubtful; see the notes after them.", "values": {"sites": {"Sc": {"Vzz_1e21_V_per_m2": 1.33, "asymmetry": 0.12, "isotope": "45Sc", "quadrupole_coupling_size_MHz": 7.09, "highest_NQR_line_MHz": 1.52}, "Ta": {"Vzz_1e21_V_per_m2": -2.58, "asymmetry": 0.9, "isotope": "181Ta", "quadrupole_coupling_size_MHz": 198, "highest_NQR_line_MHz": 38.8}, "Rh1": {"Vzz_1e21_V_per_m2": -2.57, "asymmetry": 0.74}, "Rh2": {"Vzz_1e21_V_per_m2": 6.81, "asymmetry": 0.48}, "Bi1": {"Vzz_1e21_V_per_m2": -8.21, "asymmetry": 0.75, "Vzz_axis": "at 55° to its shortest bond (to Rh)", "isotope": "209Bi", "quadrupole_coupling_size_MHz": 83.8, "highest_NQR_line_MHz": 13.3}, "Bi2": {"Vzz_1e21_V_per_m2": 7.03, "asymmetry": 0.66, "Vzz_axis": "at 24° to its shortest bond (to Rh)", "isotope": "209Bi", "quadrupole_coupling_size_MHz": 71.8, "highest_NQR_line_MHz": 11.5}}}, "structure": {"cell": {"a": 4.478, "b": 8.965, "c": 6.335}, "sites": [["Sc", "2a", 0, 0.1235, 0], ["Ta", "2a", 0, 0.6227, 0.0236], ["Rh", "2a", 0, 0.3892, 0.2827], ["Rh", "2a", 0, 0.8582, 0.2442], ["Bi", "2a", 0, 0.1204, 0.4971], ["Bi", "2a", 0, 0.6322, 0.5308]], "relaxed_in": "r²SCAN", "starting_structure": "a calculated one from the Open Quantum Materials Database"}, "ground_state": {"method": "r²SCAN", "program": "dft", "energy_above_hull_meV_per_atom": 3, "magnetic_order": "none"}, "notes_on_the_results": {"notes": ["By Löwdin's projections, Bi1's p orbital along the axis of Vzz holds 1.27 electrons, and the two across it 1.22 each on average; Bi2's p orbital along the axis of Vzz holds 1.18 electrons, and the two across it 1.22 each on average. These counts move charge from anions to cations, so they compare only between sites with like neighbours, and to about 0.03 electron. In our tests an imbalance of under 0.2 electron followed the gradient poorly.", "Where the asymmetry is near 1, Vzz's sign and axis say little.", "The remaining notes are on the crystal's structure and ground state.", "Spin–orbit coupling narrows the gap in r²SCAN little, if at all. In our tests on such compounds of Pb, Bi or Po, that gap was typically 20 to 30% narrower than HSE06's, which may itself be too wide."]}, "run_times": {"this_property": ["r²SCAN single point with electric field gradients (12 atoms, 144 k-points, 800 eV cutoff): 1.8 min on 4 vCPUs (AMD EPYC).", "r²SCAN single point (12 atoms, 144 k-points): 39 s on 4 vCPUs (AMD EPYC).", "Together these used 9.6 vCPU-minutes."]}}